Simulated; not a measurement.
{"material": "amorphous SiO₂/largely crystalline HfO₂ with an oxide layer of 50% Dy and 50% P", "family": "dipole layers between amorphous silica and largely crystalline hafnia", "design": {"dopant": "Dy", "codopant": "P", "share": 50}, "added_cations_1e14_per_cm2": {"Dy": 3.63, "P": 3.63}, "method": "Learned potentials made this structure. NEP89 quenched the two films, and PET-MAD relaxed them, and then, with every mass set to 25 u, melted the middle of the stack at 5000 K, held it at 3200 K for 4.5 ps, cooled it to 1400 K in 9 ps and then to 100 K, and relaxed it. r²SCAN in our DFT code at 500 eV (PAW, Γ point, dipole correction) then relaxed it for up to 12 steps, towards 0.12 eV/Å. Atoms tagged 0 stayed where the potentials put them, and those tagged 2 moved as one body. The undoped stacks' and crystalline oxides' values were calculated beforehand in our DFT code, with the same PAW files. A threshold shift is the vacuum step of a blank, which is the same stack with a layer of HfO₂, less this stack's. The learned potential is poor for open 4f shells, so it melted Y in place of Dy, and only the DFT relaxation tells the two apart. There Dy is trivalent, with its 4f electrons held in the core, so their levels are left out of the gap. In trials with P alone, no chain of bonds joined the silica to the hafnia in 3 of 16 cells. The shift of such a cell is that of two separate faces with the oxide between them, and not of a bonded gate stack.", "check_against_measurements": "This method missed its check: for six elements, differences between mean shifts were 0.32 V off, where 0.25 was allowed and predicting no change gives 0.44. That supports a large change's direction, and not its size. The other quantities are unchecked. Measured with Dy alone, in other stacks: about −0.25 V from a 1 nm cap, of which an unknown share reached the interface (Van Elshocht et al., Journal of Vacuum Science and Technology B 27, 209, 2009). No measured shift was compared for P.", "limits": "There is no silicon channel, gate metal or fixed charge, and the layer was put at the interface by hand. The potentials have no explicit long-range electrostatics. PET-MAD's energies favour large dipoles more than r²SCAN's do, so it probably exaggerates differences between layers. The slab's free faces can set its gap. The melt's height is fixed by an assumed volume for each oxide, which the added thickness mostly repeats.", "note": "This is one small glass. Its step scatters from glass to glass by 0.6 to 1.2 V, depending on the layer, so only the mean of many is a prediction. A state's shares are as our DFT code divides it among the atoms, and another division would give other shares.", "caution": "Some of these results are doubtful; see the notes after them.", "zero_of_the_shifts": "The blank only adds HfO₂ to HfO₂, which should shift nothing, yet its vacuum step lies 0.26 ± 0.05 V from that of the stack with no layer, for an unknown cause. So the zero of these shifts is unsure by about that much, and those from the blank were mostly more negative than the measured ones. This layer's mean shift is negative from the blank and positive from the stack with no layer, so the calculation doesn't show which way it moves a threshold.", "threshold_shift_of_all_cells_V": {"mean": -0.204, "standard_error": 0.08, "cells": 128, "mean_from_the_stack_with_no_layer": 0.061}, "r2SCAN": {"vacuum_step_hafnia_less_silica_eV": -2.049, "slab_gap_eV": 4.052, "highest_filled_state_shares": {"O": 0.95, "Si": 0.03, "Hf": 0.0, "Dy": 0.02, "P": 0.0}, "lowest_empty_state_shares": {"O": 0.39, "Si": 0.0, "Hf": 0.61, "Dy": 0.0, "P": 0.0}, "threshold_shift_V": 0.632, "largest_force_left_eV_per_angstrom": 0.108, "dopants": {"Dy": {"effective_coordination_number": 5.18, "oxygen_bond_angstrom": 2.247, "share_of_its_oxygens_on_Si": 0.4, "share_of_its_oxygens_on_Hf": 0.45}, "P": {"effective_coordination_number": 3.89, "oxygen_bond_angstrom": 1.536, "share_of_its_oxygens_on_Si": 0.2, "share_of_its_oxygens_on_Hf": 0.4}}, "Si_O_Si_bridges": 43, "oxygens_on_one_Si": 10, "O_O_bonds": 0}, "structure_from_the_learned_potentials": {"cell_angstrom": [10.5, 10.5, 30.0], "elements": "O O O O O O Si O O O O O Si Si O O Si O O Si O O Si Si O O O Si O Si Si O O O O O Si O O O Si O O Si Si Si O Si Si Si Si Si O O Si Si O O O O O Si O O Si O O O O O O O Hf O Hf Hf O Hf Hf Hf O Hf O O O O O O O Hf Hf O Hf Hf O O O O Hf O O O Hf O O O O Hf O O O O O Hf O O O Hf Hf Hf O Hf O O O Hf Hf O O O O O O O O O O Hf Hf O O O Hf O O Dy Dy O O O P Dy O O P O P O O O O O Dy P O O O O", "tags": "110111010000111101000011111101010110011010100010111110011111100110000001211121212222122121212111212211212112111221112111122221221122122221211122111111111111111111111111", "positions_angstrom": [[3.564, 2.46, 12.655], [4.55, 0.359, 15.017], [5.738, 10.232, 6.401], [5.026, 6.118, 16.535], [3.803, 5.888, 13.966], [4.558, 1.054, 10.686], [6.43, 6.566, 7.629], [1.884, 6.15, 11.988], [1.25, 0.537, 7.514], [0.655, 1.933, 5.393], [3.642, 8.702, 6.839], [6.142, 5.999, 9.151], [8.744, 5.346, 11.937], [5.176, 6.855, 10.174], [10.046, 1.363, 9.198], [8.637, 2.181, 11.592], [0.728, 7.141, 8.03], [2.227, 1.757, 9.592], [9.621, 7.134, 5.483], [8.644, 1.46, 8.368], [10.139, 5.967, 7.787], [3.02, 0.403, 5.721], [3.882, 5.348, 15.532], [2.093, 1.762, 13.094], [8.054, 8.667, 13.012], [6.06, 3.034, 11.351], [9.8, 6.445, 11.428], [3.381, 6.564, 12.524], [0.461, 9.756, 5.288], [6.844, 7.616, 12.533], [0.999, 1.764, 8.55], [9.769, 9.254, 18.601], [2.16, 6.698, 7.378], [0.999, 7.2, 9.615], [8.106, 4.554, 10.67], [4.944, 6.432, 6.914], [1.363, 0.512, 5.897], [7.616, 2.413, 9.207], [9.495, 9.698, 15.251], [7.773, 0.113, 8.142], [3.374, 0.583, 9.71], [8.379, 9.39, 5.971], [7.527, 6.145, 12.636], [7.14, 9.61, 7.028], [4.124, 10.233, 6.778], [3.674, 7.267, 7.55], [9.475, 4.265, 12.895], [10.28, 2.947, 6.378], [0.757, 7.055, 11.207], [8.184, 9.089, 14.577], [2.3, 9.319, 11.867], [7.581, 3.026, 10.699], [4.42, 6.047, 11.369], [0.056, 8.493, 7.434], [9.87, 8.713, 5.982], [4.939, 2.01, 11.907], [0.864, 8.574, 11.788], [3.322, 8.215, 12.513], [3.908, 3.792, 15.767], [9.486, 3.858, 18.778], [1.855, 1.827, 14.688], [9.252, 5.818, 6.431], [8.962, 2.128, 6.916], [6.198, 7.851, 11.023], [9.722, 2.642, 12.735], [9.746, 4.379, 5.787], [3.961, 7.389, 9.145], [6.796, 8.162, 7.692], [7.65, 5.815, 6.836], [4.055, 0.388, 8.272], [0.745, 3.134, 7.694], [2.744, 9.74, 10.345], [5.178, 6.737, 23.182], [10.038, 3.412, 16.312], [5.226, 0.572, 19.404], [8.481, 5.666, 19.482], [5.177, 2.853, 24.655], [6.846, 8.385, 20.554], [3.428, 4.149, 24.285], [1.792, 0.524, 19.109], [1.678, 2.854, 24.657], [6.929, 9.4, 24.283], [10.428, 0.371, 22.897], [6.928, 2.9, 22.701], [8.643, 9.538, 20.84], [5.18, 8.106, 24.653], [5.178, 0.046, 24.707], [5.188, 9.659, 20.952], [3.426, 2.899, 22.7], [1.902, 5.946, 19.225], [3.428, 9.4, 24.283], [8.485, 7.013, 21.041], [6.926, 4.15, 24.285], [10.365, 2.969, 20.561], [5.214, 7.047, 20.917], [1.469, 4.262, 20.472], [3.428, 0.372, 22.893], [6.878, 3.468, 17.203], [8.676, 6.736, 23.183], [10.431, 8.15, 22.696], [1.506, 9.445, 20.409], [8.713, 1.712, 21.073], [10.428, 9.397, 24.284], [1.701, 1.753, 20.992], [3.429, 5.622, 22.896], [10.357, 6.582, 19.468], [10.39, 1.41, 19.176], [1.678, 6.736, 23.181], [1.604, 0.71, 17.16], [9.267, 5.685, 17.284], [8.103, 1.167, 17.077], [8.678, 8.105, 24.654], [8.678, 0.046, 24.712], [7.081, 3.085, 20.7], [3.354, 1.927, 18.942], [3.747, 4.699, 19.374], [10.429, 2.897, 22.703], [8.58, 0.361, 19.279], [10.31, 8.324, 20.506], [3.229, 3.14, 20.559], [3.273, 8.381, 16.102], [5.179, 1.486, 23.182], [3.429, 8.149, 22.698], [1.678, 5.295, 24.708], [5.178, 5.296, 24.71], [5.232, 5.966, 18.71], [1.678, 1.486, 23.184], [8.679, 2.855, 24.658], [5.525, 1.264, 17.342], [5.102, 2.08, 20.974], [8.674, 5.296, 24.711], [6.926, 5.622, 22.895], [1.876, 7.007, 20.998], [6.932, 8.15, 22.697], [1.678, 8.104, 24.652], [6.93, 0.374, 22.895], [1.679, 0.045, 24.71], [3.49, 8.452, 20.541], [10.427, 4.15, 24.287], [3.625, 7.175, 18.943], [7.006, 7.053, 18.852], [8.752, 4.285, 20.998], [8.68, 1.487, 23.186], [10.426, 5.622, 22.897], [3.581, 9.9, 19.019], [10.297, 1.256, 15.805], [3.35, 1.816, 16.342], [6.52, 2.004, 15.222], [0.815, 2.414, 12.317], [7.731, 7.953, 15.666], [5.894, 0.788, 14.485], [9.718, 7.922, 16.838], [5.852, 1.107, 12.995], [2.495, 5.991, 16.14], [2.065, 7.49, 16.29], [6.998, 1.704, 19.336], [6.827, 2.038, 16.873], [1.082, 4.673, 17.807], [2.249, 0.179, 12.713], [0.894, 7.772, 15.374], [9.403, 1.793, 14.022], [1.421, 7.516, 17.712], [5.429, 8.223, 15.611], [10.13, 4.385, 17.428], [5.702, 7.778, 13.642], [6.779, 9.742, 18.979], [6.54, 4.688, 19.663], [6.834, 10.102, 14.778]]}, "structure_after_r2SCAN": {"cell_angstrom": [10.5, 10.5, 30.0], "elements": "O O O O O O Si O O O O O Si Si O O Si O O Si O O Si Si O O O Si O Si Si O O O O O Si O O O Si O O Si Si Si O Si Si Si Si Si O O Si Si O O O O O Si O O Si O O O O O O O Hf O Hf Hf O Hf Hf Hf O Hf O O O O O O O Hf Hf O Hf Hf O O O O Hf O O O Hf O O O O Hf O O O O O Hf O O O Hf Hf Hf O Hf O O O Hf Hf O O O O O O O O O O Hf Hf O O O Hf O O Dy Dy O O O P Dy O O P O P O O O O O Dy P O O O O", "tags": "110111010000111101000011111101010110011010100010111110011111100110000001211121212222122121212111212211212112111221112111122221221122122221211122111111111111111111111111", "positions_angstrom": [[3.459, 2.658, 12.467], [4.393, 0.658, 14.832], [5.738, 10.232, 6.401], [4.841, 6.438, 16.468], [3.69, 6.141, 13.963], [4.545, 1.126, 10.633], [6.43, 6.566, 7.629], [1.851, 6.311, 11.965], [1.25, 0.537, 7.514], [0.655, 1.933, 5.393], [3.642, 8.702, 6.839], [6.142, 5.999, 9.151], [8.687, 5.493, 11.836], [5.183, 6.901, 10.149], [10.042, 1.363, 9.201], [8.521, 2.33, 11.476], [0.728, 7.141, 8.03], [2.23, 1.808, 9.576], [9.621, 7.134, 5.483], [8.644, 1.46, 8.368], [10.139, 5.967, 7.787], [3.02, 0.403, 5.721], [3.7, 5.632, 15.515], [1.984, 1.964, 12.922], [7.955, 8.894, 12.906], [5.953, 3.241, 11.142], [9.76, 6.585, 11.369], [3.335, 6.762, 12.486], [0.461, 9.756, 5.288], [6.809, 7.78, 12.425], [0.999, 1.764, 8.55], [9.538, 9.711, 18.415], [2.16, 6.698, 7.378], [1.008, 7.276, 9.599], [8.072, 4.7, 10.558], [4.944, 6.432, 6.914], [1.363, 0.512, 5.897], [7.596, 2.486, 9.105], [9.313, 9.98, 15.175], [7.773, 0.113, 8.142], [3.361, 0.627, 9.68], [8.379, 9.39, 5.971], [7.494, 6.314, 12.552], [7.14, 9.61, 7.028], [4.124, 10.233, 6.778], [3.674, 7.267, 7.55], [9.386, 4.403, 12.801], [10.28, 2.947, 6.378], [0.718, 7.193, 11.177], [8.026, 9.363, 14.458], [2.214, 9.472, 11.822], [7.505, 3.183, 10.554], [4.418, 6.188, 11.403], [0.056, 8.493, 7.434], [9.87, 8.713, 5.982], [4.857, 2.218, 11.746], [0.786, 8.717, 11.745], [3.251, 8.405, 12.499], [3.69, 4.085, 15.762], [9.146, 4.266, 18.58], [1.714, 2.107, 14.505], [9.252, 5.818, 6.431], [8.962, 2.128, 6.916], [6.194, 7.968, 10.905], [9.634, 2.795, 12.574], [9.746, 4.379, 5.787], [3.961, 7.389, 9.145], [6.796, 8.162, 7.692], [7.65, 5.815, 6.836], [4.055, 0.388, 8.272], [0.745, 3.134, 7.694], [2.705, 9.798, 10.302], [4.843, 7.224, 22.964], [9.723, 3.727, 16.139], [4.925, 0.997, 19.215], [8.164, 6.1, 19.259], [4.842, 3.34, 24.437], [6.549, 8.835, 20.348], [3.093, 4.636, 24.067], [1.48, 0.945, 18.925], [1.343, 3.341, 24.44], [6.594, 9.888, 24.065], [10.093, 0.858, 22.679], [6.593, 3.387, 22.483], [8.339, 9.977, 20.634], [4.846, 8.593, 24.435], [4.843, 0.533, 24.489], [4.876, 10.098, 20.749], [3.091, 3.386, 22.482], [1.585, 6.369, 18.982], [3.093, 9.887, 24.065], [8.197, 7.455, 20.828], [6.591, 4.637, 24.067], [10.045, 3.417, 20.338], [4.902, 7.482, 20.729], [1.135, 4.7, 20.225], [3.093, 0.859, 22.676], [6.683, 3.817, 16.996], [8.341, 7.223, 22.965], [10.096, 8.637, 22.479], [1.209, 9.9, 20.253], [8.404, 2.165, 20.861], [10.093, 9.884, 24.066], [1.373, 2.209, 20.792], [3.094, 6.109, 22.678], [10.012, 7.071, 19.145], [10.093, 1.859, 18.951], [1.343, 7.223, 22.963], [1.364, 1.043, 16.98], [8.897, 6.035, 17.032], [7.858, 1.493, 16.932], [8.344, 8.592, 24.436], [8.343, 0.534, 24.494], [6.771, 3.524, 20.481], [3.047, 2.344, 18.741], [3.418, 5.14, 19.187], [10.094, 3.384, 22.485], [8.292, 0.794, 19.071], [10.005, 8.761, 20.278], [2.905, 3.57, 20.333], [3.074, 8.708, 15.846], [4.844, 1.974, 22.965], [3.094, 8.636, 22.48], [1.343, 5.782, 24.49], [4.843, 5.783, 24.492], [4.922, 6.418, 18.606], [1.343, 1.973, 22.967], [8.344, 3.342, 24.44], [5.284, 1.633, 17.152], [4.782, 2.534, 20.768], [8.339, 5.782, 24.493], [6.592, 6.109, 22.678], [1.499, 7.453, 20.759], [6.597, 8.637, 22.48], [1.343, 8.591, 24.434], [6.596, 0.861, 22.677], [1.344, 0.532, 24.493], [3.156, 8.906, 20.33], [10.092, 4.637, 24.069], [3.314, 7.62, 18.771], [6.696, 7.502, 18.67], [8.436, 4.74, 20.783], [8.345, 1.974, 22.968], [10.091, 6.109, 22.679], [3.276, 10.331, 18.822], [10.071, 1.562, 15.714], [3.145, 2.073, 16.161], [6.359, 2.294, 15.057], [0.713, 2.588, 12.113], [7.544, 8.246, 15.549], [5.752, 1.062, 14.333], [9.536, 8.251, 16.703], [5.787, 1.38, 12.854], [2.337, 6.326, 16.128], [1.871, 7.829, 16.095], [6.691, 2.127, 19.141], [6.599, 2.389, 16.695], [0.709, 5.117, 17.582], [2.151, 0.371, 12.604], [0.686, 7.986, 15.172], [9.325, 1.926, 13.847], [1.215, 7.98, 17.512], [5.27, 8.457, 15.423], [9.772, 4.756, 17.207], [5.631, 7.922, 13.497], [6.481, 10.173, 18.788], [6.233, 5.114, 19.454], [6.667, 10.364, 14.637]]}, "notes_on_the_results": {"known_limit": "Where our DFT code holds a lanthanide's 4f shell in the core, it uses pslibrary's PAW files with an added f projector. That projector was set by agreement with VASP, so a repeat in VASP isn't wholly independent. "}, "run_times": ["melt and quench of 2 cells with the learned potential PET-MAD, 64 runs (168 atoms): 2,572 to 6,268 s each on 4 vCPUs (AMD EPYC, Intel Xeon).", "r²SCAN relaxation in our DFT code, 128 runs (168 atoms): 143 to 1,090 s each on 16 vCPUs (AMD EPYC, Intel Xeon).", "HSE06 single point in our DFT code, 4 runs (168 atoms): 658 to 1,428 s each on 16 vCPUs (AMD EPYC, Intel Xeon)."]}